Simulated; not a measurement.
{"formula": "Y3Te2Se2", "space_group": "C2/m", "property": "orbital make-up of the electronic states", "method": {"name": "r²SCAN+rVV10, with Löwdin's projections of the states", "program": "our DFT code", "known_error": "In our tests on 61 crystals, our DFT code and VASP agreed within 0.05 eV on a centre and 1 point on a share nine times in ten, but another choice of orbitals often changes a share by 10 to 60% of itself, and typically moves a centre by 0.1 eV, or by 0.3 for an early metal's d and 0.7 for a metal's p."}, "notes": ["Our DFT code projects the states on free atoms' orbitals, made orthogonal by Löwdin's method, and our own script averages over energy, so counts and shares are approximate.", "A shell's centre is the mean energy of the middle 80% of its filled states, over all its element's atoms, and its marks are the means around their 10% and 90% points. Its count includes its share of the bonds, so a formally empty shell has one too.", "Energies are from the Fermi level, and states are counted down to −17 eV. A shell may have gaps between its marks, so its centre is a mean and needn't be a level. Weight in a distant band can pull a mark far out, and the centre too.", "Densities of states are of both spins, and are converged to about 5%, except beside narrow peaks and in dips. Those at the Fermi level are averaged over about 0.1 eV, so beside a steep edge they take in its tail.", "The rest of the states lies in shells that aren't named, such as most elements' outer s, or in no orbital, as between the atoms. Most metals' empty p shells aren't projected on, so their neighbours' counts and shares take in part of that weight.", "The d shell of Y is wide enough to take in part of the neighbours' states, so its weight in the filled states and at the Fermi level can be too high.", "These states are calculated without spin–orbit coupling, which would split Se 4p and Te 5p."], "structure": {"cell": {"a": 13.653, "b": 4.125, "c": 7.355, "beta": 98.69}, "sites": [["Y", "2a", 0, 0, 0], ["Y", "4i", 0.2459, 0, 0.7544], ["Te", "4i", 0.1172, 0, 0.3807], ["Se", "4i", 0.3725, 0, 0.1104]], "relaxed_in": "r²SCAN+rVV10", "starting_structure": "a calculated one from the Alexandria database"}, "values": {"filled_shells": {"Y 4d": {"electrons_per_atom": 2.0, "centre_eV": null, "lower_mark_eV": null, "upper_mark_eV": -0.7}, "Te 5s": {"electrons_per_atom": 1.7, "centre_eV": -11.76, "lower_mark_eV": -12.1, "upper_mark_eV": -10.6}, "Te 5p": {"electrons_per_atom": 4.6, "centre_eV": -3.26, "lower_mark_eV": -4.8, "upper_mark_eV": -2.2}, "Se 4p": {"electrons_per_atom": 4.7, "centre_eV": -4.53, "lower_mark_eV": -5.6, "upper_mark_eV": -3.2}}, "states_at_the_fermi_level_per_eV_per_atom": 0.28, "mean_states_per_eV_per_atom_in_ranges_from_the_fermi_level": {"−1.5 to 0 eV": 0.095, "−0.3 to 0 eV": 0.24, "0 to 0.3 eV": 0.29, "0 to 1.5 eV": 0.52}, "shares_at_the_fermi_level_percent": {"Y 4d": 84, "Te 5p": 6, "Se 4p": 5, "the rest": 5}, "states_at_the_fermi_level_per_eV_per_atom_of_its_element": {"Y 4d": 0.54, "Te 5s": 0.001, "Te 5p": 0.061, "Se 4p": 0.045}}, "ground_state": {"method": "r²SCAN+rVV10", "program": "our DFT code", "energy_above_hull_meV_per_atom": 6, "magnetic_order": "none"}, "notes_on_the_results": {"notes": ["Part of Y 4d lies far down, among the s bands, which pull its lower mark down to −10.5 eV, and can pull its centre too, which comes out at −4.02 eV, so neither is given as a value.", "Within 1.5 eV of the Fermi level the density of states, per eV and atom and averaged over about 0.1 eV, is highest (0.70) at +1.40 eV. Unaveraged, it is under 0.002, as in a gap or a very light band, from about −1.48 to −1.03 eV."]}, "run_times": {"this_property": ["Our DFT code, r²SCAN+rVV10 single point with density of states (7 atoms, 405 k-points, 2,601-point k-mesh for the density of states): 47 s on 16 vCPUs (AMD EPYC)."]}}